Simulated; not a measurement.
{"series": "one dangling bond's passivants (at H166, a dangling bond on N, backed by three Ga) in a stack of Al₂SiO₅ on GaN(0001), by the passivant", "what_changes": "the passivant", "about": "These values are gathered from the members' own records, and the series may have further members that aren't given here. A pair of members is compared in the methods that have both. The methods disagree on it if two put it in opposite orders, each by more than any stated margin, and it's otherwise too close to tell if one is within that margin. Signs are counted likewise. A percentage is null where the mean size is within the margin. Agreement between methods doesn't show that they're right.", "quantities": [{"quantity": "the binding energy against the free atoms or radicals, in eV, with the Fermi level at mid-gap in GaN", "methods_and_checks": ["Plane-wave PAW DFT, with waves that fade out about a cutoff of 510 eV and end at 561, the one k-point (¼, ¼, ¼) and 0.01 eV of Gaussian smearing. The meta-GGA r²SCAN and the screened hybrid HSE06 each relaxed all the atoms, at a fixed lattice. The learned potential PET-MAD proposed the forms. Each defect is in its lowest held charge, and a group such as OH is whole unless a note says otherwise. A layer's band edges are calculated apart, in the same functional on a k-mesh, and lined up by the potential at its inner atoms. They are the bulk material's, and lack a thin layer's confinement, though a monolayer's are those of the lone sheet. A crystal's have r²SCAN's shift from spin–orbit coupling, which nothing else has, and a glass's lie in the tails of its bands. Against 10 measured activation energies of H₂'s reaction with dangling bonds and of the H's loss, with zero-point terms, HSE06 was 0.35 eV off on average (16% of their size). That missed our marks, but beat predicting no change between like cases. The others' mean misses were: HISS 0.36 eV (17%), r²SCAN 0.39 eV (18%). At the Si and Ge of a channel, its barriers counted from H₂ in the gas were on average 0.33 eV too low (21%), and its energies to free an H atom 0.48 eV too high (18%). Some of the measured barriers count from H₂ dissolved in the oxide, which could move that first error by 0.1 eV (6%) either way. Those are all in Si, SiGe, SiC or SiO₂, and no other material's, passivant's or step's energy was checked. r²SCAN's anharmonic X–H stretches were on average 2.6% from 12 measured ones, some of them on free surfaces. That failed our check, as it did no better between like cases than predicting no change. Against 10 measured levels of dangling bonds at Si and SiC under SiO₂, HSE06 was 0.58 eV off on average (28% of the gap). That failed our check, as it did no better between like cases than predicting no change. On Si its +1/0 levels were on average 0.31 eV too low (28%), and its 0/−1 levels 0.13 eV too high (12%). On SiC those of a C adatom over a second-layer C, which may not be the measured centre, were 2.01 eV too high (62%). On the hollow site, which was tried afterwards, its +1/0 level was 0.43 eV too low (13%), and its 0/−1 level 0.92 eV too high (28%). Against 46 measured levels of main-group defects in bulk crystals, placed in the middle of such stacks' channels, HSE06 gave a value for 43, and was 0.13 eV off on average (7% of the gap). That missed our marks, but beat predicting no change between like cases. Against 24 measured levels of transition metals placed likewise, HSE06 was 0.18 eV off on average (13% of the gap). That passed our check. Against 9 measured levels in insulators, which are less surely assigned, HSE06 gave a value for 7, and was 0.54 eV off on average (8% of the insulator's calculated gap), mostly too low. That missed our marks, but beat predicting no change between like cases. Against 36 measured valence offsets at insulators, HSE06 was 0.73 eV off on average (36% of their size), mostly too low. That missed our marks, but beat predicting no change between like cases. HSE06's isotropic hyperfine couplings were a median of 22% from 9 measured ones. That missed our marks, but beat predicting no change between like cases."], "members": [{"member": "F", "note": "At mid-gap HSE06 has the charge −1 when bare, and −1 with the passivant. The stack was built round an H atom at this site, so a larger passivant may have less room than one that was there as the insulator grew. In HSE06's charge −1 the passivant has left the defect's own atoms, and bonds to Al229. In HSE06's charge −2 the passivant has left the defect's own atoms, and bonds to Al229. With the passivant: In HSE06's charge −1 and −2 every held start rebonded, so that the defect left the site at which it was made, or spread into the glass. A level to a charge that stayed includes that rearrangement, which needn't be undone when the carrier returns.", "HSE06": 3.69, "HISS": 3.86, "r²SCAN": 4.05}, {"member": "H", "note": "At mid-gap HSE06 has the charge −1 when bare, and 0 with the passivant.", "HSE06": 4.63, "HISS": 4.66, "r²SCAN": 4.46}], "agreement": {"margin": 0.05, "all methods": {"on_each_member's_sign": {"agree": 2, "disagree": 0}, "on_each_pair's_order": {"agree": 1, "disagree": 0}}, "HISS against HSE06": {"on_each_member's_sign": {"agree": 2, "disagree": 0}, "on_each_pair's_order": {"agree": 1, "disagree": 0}, "mean_difference": 0.1, "mean_absolute_difference_as_percent_of_the_mean_size": 2.4, "mean_absolute_difference_in_changes_between_members_as_percent_of_their_mean_size": 14.9}, "r²SCAN against HSE06": {"on_each_member's_sign": {"agree": 2, "disagree": 0}, "on_each_pair's_order": {"agree": 1, "disagree": 0}, "mean_difference": 0.095, "mean_absolute_difference_as_percent_of_the_mean_size": 6.4, "mean_absolute_difference_in_changes_between_members_as_percent_of_their_mean_size": 56.4}}}, {"quantity": "the energy that passivation takes up, in eV, with atoms exchanged with their elements and the Fermi level at mid-gap in GaN", "methods_and_checks": ["Plane-wave PAW DFT, with waves that fade out about a cutoff of 510 eV and end at 561, the one k-point (¼, ¼, ¼) and 0.01 eV of Gaussian smearing. The meta-GGA r²SCAN and the screened hybrid HSE06 each relaxed all the atoms, at a fixed lattice. The learned potential PET-MAD proposed the forms. Each defect is in its lowest held charge, and a group such as OH is whole unless a note says otherwise. A layer's band edges are calculated apart, in the same functional on a k-mesh, and lined up by the potential at its inner atoms. They are the bulk material's, and lack a thin layer's confinement, though a monolayer's are those of the lone sheet. A crystal's have r²SCAN's shift from spin–orbit coupling, which nothing else has, and a glass's lie in the tails of its bands. Against 10 measured activation energies of H₂'s reaction with dangling bonds and of the H's loss, with zero-point terms, HSE06 was 0.35 eV off on average (16% of their size). That missed our marks, but beat predicting no change between like cases. The others' mean misses were: HISS 0.36 eV (17%), r²SCAN 0.39 eV (18%). At the Si and Ge of a channel, its barriers counted from H₂ in the gas were on average 0.33 eV too low (21%), and its energies to free an H atom 0.48 eV too high (18%). Some of the measured barriers count from H₂ dissolved in the oxide, which could move that first error by 0.1 eV (6%) either way. Those are all in Si, SiGe, SiC or SiO₂, and no other material's, passivant's or step's energy was checked. r²SCAN's anharmonic X–H stretches were on average 2.6% from 12 measured ones, some of them on free surfaces. That failed our check, as it did no better between like cases than predicting no change. Against 10 measured levels of dangling bonds at Si and SiC under SiO₂, HSE06 was 0.58 eV off on average (28% of the gap). That failed our check, as it did no better between like cases than predicting no change. On Si its +1/0 levels were on average 0.31 eV too low (28%), and its 0/−1 levels 0.13 eV too high (12%). On SiC those of a C adatom over a second-layer C, which may not be the measured centre, were 2.01 eV too high (62%). On the hollow site, which was tried afterwards, its +1/0 level was 0.43 eV too low (13%), and its 0/−1 level 0.92 eV too high (28%). Against 46 measured levels of main-group defects in bulk crystals, placed in the middle of such stacks' channels, HSE06 gave a value for 43, and was 0.13 eV off on average (7% of the gap). That missed our marks, but beat predicting no change between like cases. Against 24 measured levels of transition metals placed likewise, HSE06 was 0.18 eV off on average (13% of the gap). That passed our check. Against 9 measured levels in insulators, which are less surely assigned, HSE06 gave a value for 7, and was 0.54 eV off on average (8% of the insulator's calculated gap), mostly too low. That missed our marks, but beat predicting no change between like cases. Against 36 measured valence offsets at insulators, HSE06 was 0.73 eV off on average (36% of their size), mostly too low. That missed our marks, but beat predicting no change between like cases. HSE06's isotropic hyperfine couplings were a median of 22% from 9 measured ones. That missed our marks, but beat predicting no change between like cases."], "members": [{"member": "F", "note": "At mid-gap HSE06 has the charge −1 when bare, and −1 with the passivant. The stack was built round an H atom at this site, so a larger passivant may have less room than one that was there as the insulator grew. In HSE06's charge −1 the passivant has left the defect's own atoms, and bonds to Al229. In HSE06's charge −2 the passivant has left the defect's own atoms, and bonds to Al229. With the passivant: In HSE06's charge −1 and −2 every held start rebonded, so that the defect left the site at which it was made, or spread into the glass. A level to a charge that stayed includes that rearrangement, which needn't be undone when the carrier returns.", "HSE06": -2.92, "HISS": -3.22, "r²SCAN": -3.19}, {"member": "H", "note": "At mid-gap HSE06 has the charge −1 when bare, and 0 with the passivant.", "HSE06": -2.37, "HISS": -2.4, "r²SCAN": -2.13}, {"member": "O in place of the N", "note": "At mid-gap HSE06 has the charge −1 when bare, and 0 with the passivant.", "HSE06": -4.2, "HISS": -4.26, "r²SCAN": -4.01}, {"member": "S in place of the N", "note": "At mid-gap HSE06 has the charge −1 when bare, and 0 with the passivant.", "HSE06": -1.92, "HISS": -1.98, "r²SCAN": -1.64}], "agreement": {"margin": 0.05, "all methods": {"on_each_member's_sign": {"agree": 4, "disagree": 0}, "on_each_pair's_order": {"agree": 6, "disagree": 0}}, "HISS against HSE06": {"on_each_member's_sign": {"agree": 4, "disagree": 0}, "on_each_pair's_order": {"agree": 6, "disagree": 0}, "mean_difference": -0.112, "mean_absolute_difference_as_percent_of_the_mean_size": 3.9, "mean_absolute_difference_in_changes_between_members_as_percent_of_their_mean_size": 11.0}, "r²SCAN against HSE06": {"on_each_member's_sign": {"agree": 4, "disagree": 0}, "on_each_pair's_order": {"agree": 6, "disagree": 0}, "mean_difference": 0.11, "mean_absolute_difference_as_percent_of_the_mean_size": 8.6, "mean_absolute_difference_in_changes_between_members_as_percent_of_their_mean_size": 23.0}}}]}